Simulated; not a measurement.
{"formula": "ScZn2In", "space_group": "Ama2", "property": "Bader charges", "method": {"name": "r²SCAN, with Bader's analysis of the density", "program": "our DFT code", "known_error": "In our tests on over 100 crystals, our DFT code's and VASP's mean charges of an element differed by 0.01 e in the median, and by about 0.3 e at most, in perchlorates, where our DFT code's match a calculation with all the electrons."}, "notes": ["Sites are numbered by element in the order of the structure's list, and are given only where an element's atoms differ by 0.05 e or more.", "A Bader charge is not an oxidation state: in a salt it's usually smaller, and in an alloy it also counts how the atoms share the space.", "Our own script averages the atoms' charges, and gives any maximum of the density on a bond between two like atoms of a non-metal or metalloid to those atoms.", "Electrons between the atoms, as in an electride, count as an atom's unless the density has a maximum there."], "structure": {"cell": {"a": 4.439, "b": 10.085, "c": 6.587}, "sites": [["Sc", "4b", 0.25, 0.138, 0], ["Zn", "4b", 0.25, 0.1759, 0.4636], ["Zn", "4b", 0.25, 0.4114, 0.771], ["In", "4b", 0.25, 0.3992, 0.2028]], "relaxed_in": "r²SCAN", "starting_structure": "a calculated one from the Open Quantum Materials Database"}, "values": {"mean_charges_e": {"Sc": 1.43, "Zn": -0.44, "In": -0.55}, "charges_of_unlike_sites_e": {"Zn1": -0.38, "Zn2": -0.5}, "mean_basin_volumes_Å3": {"Sc": 12.3, "Zn": 18.6, "In": 24.1}}, "ground_state": {"method": "r²SCAN", "program": "our DFT code", "energy_above_hull_meV_per_atom": 83, "magnetic_order": "none"}, "run_times": {"this_property": ["Our DFT code, r²SCAN single point with Bader charges (8 atoms, 648 k-points): 73 s on 4 vCPUs (Intel Xeon)."]}}